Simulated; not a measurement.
{"formula": "La3Hg2", "space_group": "I4/mmm", "property": "magnetic ground state among collinear orders", "method": {"name": "r²SCAN", "program": "dft", "known_error": "On metals with no moment on V to Ni or in an f shell in our tests, it told rightly whether a magnet has a net moment or is an antiferromagnet in 4 of 7, gave moments to 7 of 18 that have no magnetic order, and made weak magnets' moments several times too large. Its competing phases and elements may have used any of our builds. Put on one zero, their energies agreed within 0.13 meV per atom in nine of ten, but about one magnetic run in fifty ended in another state."}, "notes": ["The moments are spins alone, and a site's is that within a sphere whose radius is about 0.4 of its atom's shortest bond.", "A label such as La1 counts that element's sites, in the structure's order.", "The values with spin–orbit coupling rest on a further run, with no atom moved and the spins started along c. All the others leave it out.", "The polarisation is averaged over about 0.1 eV.", "r²SCAN can give a metal moments that are too large, or that the real one lacks, and can choose the wrong order."], "caution": "Some of these results are doubtful; see the notes after them.", "values": {"magnetic_order": "ferromagnetic", "kind_of_order_is_decided_in_this_method": false, "net_moment_μB_per_formula_unit": 1.57, "magnetisation_T": 0.12, "site_moments_μB": {"La1": 0.18, "La2": 0.28}, "spin_polarisation_at_fermi_level_percent": 9, "with_spin_orbit": {"sizes_of_spin_moments_μB": {"La": {"from": 0.19, "to": 0.3}}, "net_spin_moment_μB_per_formula_unit": 1.7}, "without_it_on_the_same_k_points": {"sizes_of_spin_moments_μB": {"La": 0.27}, "net_spin_moment_μB_per_formula_unit": 1.73}, "list_of_orders": [{"order": "parallel spins", "energy_meV_per_magnetic_atom": 0}, {"order": "spins opposed in all of the La1–La2 pairs at 3.82 Å", "energy_meV_per_magnetic_atom": 2.6}, {"order": "another order (0.2 μB on only 1/3 of the La)", "energy_meV_per_magnetic_atom": 27}, {"order": "no moments", "energy_meV_per_magnetic_atom": 39}]}, "structure": {"cell": {"a": 3.918, "c": 20.48}, "sites": [["La", "2a", 0, 0, 0], ["La", "4e", 0, 0, 0.1866], ["Hg", "4e", 0, 0, 0.402]], "relaxed_in": "r²SCAN", "starting_structure": "a calculated one from the Alexandria database"}, "ground_state": {"method": "r²SCAN", "program": "dft", "energy_above_hull_meV_per_atom": 18}, "notes_on_the_results": {"notes": ["By their coarse meshes of k-points, the list's energies can be several meV off.", "The magnetic order is undecided, since the lowest states are too close to rank with confidence. One of them has a net moment of 0.5 μB per formula unit, and the values are for another.", "This is the lowest state found from ten collinear starts. The list's distances and energies, per La, are from rougher runs with fewer k-points, on the structure relaxed from parallel spins. With the two compared states relaxed and with the full k-points, the best other state lies 0.8 meV per La higher."]}}